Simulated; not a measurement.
{"formula": "Hf2NbB6", "space_group": "P6/mmm", "property": "Bader charges", "method": {"name": "r²SCAN, with Bader's analysis of the density", "program": "our DFT code", "known_error": "In our tests on over 100 crystals, our DFT code's and VASP's mean charges of an element differed by 0.01 e in the median, and by about 0.3 e at most, in perchlorates, where our DFT code's match a calculation with all the electrons."}, "notes": ["A Bader charge is not an oxidation state: in a salt it's usually smaller, and in an alloy it also counts how the atoms share the space.", "Our own script averages the atoms' charges, and gives any maximum of the density on a bond between two like atoms of a non-metal or metalloid to those atoms.", "Electrons between the atoms, as in an electride, count as an atom's unless the density has a maximum there.", "The values leave out spin–orbit coupling."], "structure": {"cell": {"a": 5.408, "c": 3.429}, "sites": [["Hf", "2c", "1/3", "2/3", 0], ["Nb", "1a", 0, 0, 0], ["B", "6k", 0.3323, 0, 0.5]], "relaxed_in": "r²SCAN", "starting_structure": "a calculated one from the Alexandria database"}, "values": {"mean_charges_e": {"Hf": 1.69, "Nb": 1.38, "B": -0.79}, "mean_basin_volumes_Å3": {"Hf": 11.2, "Nb": 12.0, "B": 8.7}}, "ground_state": {"method": "r²SCAN", "program": "our DFT code", "energy_above_hull_meV_per_atom": 5, "magnetic_order": "none"}, "run_times": {"this_property": ["Our DFT code, r²SCAN single point with Bader charges (9 atoms, 1,134 k-points): 21 s on 4 vCPUs (AMD EPYC)."]}}